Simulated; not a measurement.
{"formula": "TiTe4", "space_group": "P4/mcc", "property": "electron–phonon coupling and superconductivity", "method": {"name": "Harmonic phonons and their coupling to the electrons by linear response in r²SCAN, without spin–orbit coupling, and then the isotropic Eliashberg equations, with an assumed μ* of 0.13, the conventional value (arXiv:cond-mat/9604124), which we take at the phonons' root mean square energy", "program": "dft", "known_error": "In our tests on 39 superconductors it gave 0.3 to 5.5 times the measured transition temperature, and typically 1.3 times, on 20 its λ was typically 1.5 times the value inferred from experiment, and a few metals that hardly superconduct, or don't, got transitions of up to 12 K."}, "notes": ["The mesh of phonons stands for a supercell 12 Å wide. The electrons' smearing of 0.4 eV, with which the phonons were calculated, can hide a weak charge-density wave. For the sums over the Fermi surface, the phonons and their coupling were interpolated onto a much denser mesh.", "A transition temperature of zero means that none was found down to 0.1 K."], "caution": "Some of these results are doubtful; see the notes after them.", "values": {"electron_phonon_coupling_lambda": 0.28, "lambda_by_the_element_that_moves": {"Ti": 0.06, "Te": 0.22}, "three_lowest_branches_share_of_lambda_percent": 28, "most_strongly_coupled_share_of_the_zone_that_gives_half_of_lambda_percent": 28, "superconducting_temperature_K": 0.0, "superconducting_temperature_at_other_mu_star_K": {"0.10": 0, "0.16": 0}, "superconducting_temperature_anisotropic_K": 0.0, "sommerfeld_coefficient_with_phonon_enhancement_mJ_per_K2_per_mol_of_formula_units": 4.7, "states_of_both_spins_at_fermi_level_per_eV_per_atom": 0.31, "plasma_energy_eV": 2.0, "root_mean_square_fermi_speed_1e6_m_per_s": 0.38, "coupling_weighted_logarithmic_mean_phonon_energy_meV": 9.9, "coupling_weighted_root_mean_square_phonon_energy_meV": 14, "lambda_times_mean_square_phonon_energy_meV2": 54, "phonon_energy_below_which_half_of_lambda_lies_meV": 11, "highest_phonon_energy_meV": 31}, "structure": {"cell": {"a": 6.469, "c": 6.994}, "sites": [["Ti", "2a", 0, 0, 0.25], ["Te", "8m", 0.1408, 0.3251, 0]], "relaxed_in": "r²SCAN+rVV10", "starting_structure": "a calculated one, made by putting other elements into a structure from the Materials Project or the Crystallography Open Database and relaxing it with the learned potential PET-OMat"}, "ground_state": {"method": "r²SCAN+rVV10", "program": "dft", "energy_above_hull_meV_per_atom": 24, "magnetic_order": "none"}, "notes_on_the_results": {"notes": ["The values aren't for the structure given, but for the one to which it relaxes again in r²SCAN without dispersion forces, where its volume is 3.1% larger.", "The density of states is averaged over much less than 0.1 eV, and a mean over that range differs from it.", "With an eighth of the points on the mesh for the Fermi surface, λ comes out 11% lower. That is usually mostly the coarser mesh's own error, and no error bar. The density of states on the mesh for the Fermi surface is 5% below the converged one, so λ is probably about as much too low. The figure that is given for the states at the Fermi level is the converged one, and not the mesh's. The phonons' own mesh wasn't refined. At q = (0, 0, 0.5), q = (0.5, 0, 0) and q = (0.5, 0.5, 0.5) in the reciprocal axes of the cell that is given, where a distortion would double the primitive cell, the phonons are merely interpolated, so an instability there could be missed."]}, "run_times": {"this_property": ["r²SCAN single point, 2 runs (10 atoms): 4 s (36 k-points) and 19 s (288 k-points) on 4 vCPUs.", "r²SCAN relaxation (10 atoms, 128 k-points, 6 steps): 42 s on 4 vCPUs (Intel Xeon Platinum 8488C).", "r²SCAN DFPT electron–phonon coupling with its ground state, Boltzmann resistivity and Eliashberg equations (10 atoms, 108 k-points, 4-point q-mesh, 2,048-point fine k- and q-mesh): 18 min on 60 vCPUs (AMD EPYC).", "Together these used 18 vCPU-hours."]}}